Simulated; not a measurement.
{"formula": "PdSeO3", "space_group": "P2_1/m", "property": "point defect", "of": {"defect": "Cl on O's site", "site": ["O", "4f", 0.2966, 0.5395, 0.2901]}, "method": {"name": "DD-RSH-CAM supercell at one k-point, with the atoms held where r²SCAN+rVV10 left them after a search in PBEsol, and corrected for its size", "program": "VASP 6.6.1, with our DFT code for the band gap and the permittivities, and pydefect 0.10.1 for the correction", "known_error": "Seventeen donors' levels were 0.19 eV from measured ones on average, but the six deeper than 0.1 eV were 0.4 off and the worst 1.7."}, "notes": ["Charges from +1 to −1 were calculated, in a supercell of 60 atoms whose images lie 9.9 Å apart. There, at one mean-value k-point, away from Γ, VASP relaxed 13 defect structures with PBEsol, and then, with r²SCAN+rVV10, the best at each charge that the defect held. A relaxation stops, often at its first step in the second functional, once it is predicted to gain under 4 meV more in the first or 8 meV in the second, and that gain is counted. One that runs out of steps may have up to 50 meV left. The size correction (after Kumagai and Oba) uses a static permittivity of 5.1 to 7.5 by axis. Of two sites it is on the one that is lowest at a charge of +1, by 0.13 eV in PBEsol. Its other charges were started only there, and on another site its levels may differ.", "VASP then ran DD-RSH-CAM on three of the defect's structures and on the perfect cell, with the atoms held. Those are the states that were stable in r²SCAN or might become so, and the hybrid hasn't tested any other charge. The valence-band top is the perfect cell's highest level, moved by r²SCAN's step from its k-point to the true top, and the gap of 4.5 eV is DD-RSH-CAM's by our DFT code. DD-RSH-CAM's share of exact exchange falls from 100% at short range to 21% at long range, which is the inverse of the crystal's electronic permittivity, and is half way between at 0.4 Å. Where a band edge is made of d levels whose shell isn't full, DD-RSH-CAM's gap can be far too wide: by 1 to 3 eV in the monoxides from MnO to NiO (Liu et al., 2020, J. Phys.: Condens. Matter 32, 015502). In our tests it is 0.7 eV too wide in TiO₂, whose shell is empty, and in LiCoO₂, whose cobalt has no moment, it is 6.5 eV where HSE06 gives 4.2.", "Only the nearest neighbours are listed, so longer bonds may be left out.", "The remaining notes are on the crystal's structure and ground state.", "In our tests on compounds of Rh, Ir, Pd, Pt or Au with oxygen or a halogen, the gap in r²SCAN+rVV10 was typically 30 to 50% narrower than HSE06's, which may itself be too wide."], "caution": "Some of these results are doubtful; see the notes after them.", "structure": {"cell": {"a": 3.87, "b": 6.385, "c": 6.112, "beta": 96.4}, "sites": [["Pd", "2a", 0, 0, 0], ["Se", "2e", 0.4376, 0.25, 0.6696], ["O", "2e", 0.2926, 0.25, 0.9411], ["O", "4f", 0.2966, 0.5395, 0.2901]], "relaxed_in": "r²SCAN+rVV10", "starting_structure": "a measured one from the Crystallography Open Database"}, "values": {"host_band_gap_eV": 4.49, "stable_charges": [1, 0], "further_charges_may_be_stable": true, "transition_levels": [{"charges": "+1/0", "above_valence_band_eV": 2.2, "below_conduction_band_eV": 2.29}]}, "ground_state": {"method": "r²SCAN+rVV10", "program": "our DFT code", "energy_above_hull_meV_per_atom": 5, "magnetic_order": "none"}, "notes_on_the_results": {"notes": ["A charge of −1 isn't counted, since its last carriers may belong to the host, and stay near the defect only in so small a cell. But it may be a real state of the defect.", "As the Fermi level rises through the gap, the defect's charge seems to go from +1 to 0, then −1. (+1/0) lies 2.20 eV above the valence-band top and 2.29 eV below the conduction-band bottom. (0/−1) isn't settled, and came out 3.57 eV above the valence-band top and 0.91 eV below the conduction-band bottom.", "Counting from the valence-band top, the study from r²SCAN+rVV10's energies, in HSE06's gap of 2.8 eV, has (+1/0) at 1.18 eV. That puts (+1/0) 1.66 eV below HSE06's conduction-band bottom.", "At a charge of +1, it has 1 Pd at 2.25 Å and 1 Se at 2.37 Å, where O had 1 Se at 1.69 Å and 1 Pd at 2.02 Å, and lies 0.3 Å off the site. At a charge of 0, with one unpaired electron and 58% of the atoms' spin on one Se, it has 1 Pd at 2.22 Å, where O had 1 Se at 1.69 Å and 1 Pd at 2.02 Å (of which 1 Se is now 2.80 Å away), and lies 0.4 Å off the site, and one Se atom has moved 0.8 Å away from the defect's site. At a charge of −1, it has 1 Pd at 2.21 Å, where O had 1 Se at 1.69 Å and 1 Pd at 2.02 Å (of which 1 Se is now 3.04 Å away), and lies 0.4 Å off the site, and one Se atom has moved 1.0 Å away from the defect's site.", "At a charge of −1, DD-RSH-CAM leaves a force of 1.3 eV/Å, net of any in the perfect cell, on an atom, so that state might gain up to some tenths of an eV by relaxing."]}, "run_times": {"this_property": ["Our DFT code, r²SCAN DFPT permittivity and Born charges with their ground state (10 atoms, 108 k-points, further k-points of its own for the field's response): 18 s on 16 vCPUs (AMD EPYC).", "Our DFT code, RPA@r²SCAN dielectric matrix at one q-point with its ground state (10 atoms, 4 k-points, 626 empty bands, 150 eV screening cutoff): 10 s on 16 vCPUs (AMD EPYC).", "Our DFT code, DD-RSH-CAM single point (10 atoms, 112 k-points): 81 s on 16 vCPUs (AMD EPYC).", "Our DFT code, DD-RSH-CAM's screened stand-in single point with band energies (10 atoms, 112 k-points, bands at 3 k-points): 1.8 min on 16 vCPUs (AMD EPYC).", "Our DFT code, r²SCAN single point, 2 runs (10 atoms): 4 s (60 k-points) and 9 s (240 k-points) on 4 vCPUs (Intel Xeon 6975P-C).", "Our DFT code, r²SCAN single point with band energies, 4 runs (10 atoms): from 6 s (60 k-points, bands at 29 k-points) to 31 s (60 k-points, bands at 144 k-points) on 4 vCPUs (Intel Xeon), summing to 61 s.", "Our DFT code, HSE06 single point with band energies (10 atoms, 112 k-points, bands at 3 k-points): 76 s on 16 vCPUs (AMD EPYC).", "Our DFT code, r²SCAN DFPT Γ-point phonons, permittivity and Born charges with their ground state (10 atoms, 108 k-points, further k-points of its own for the field's response): 64 s on 4 vCPUs (AMD EPYC 9R45).", "pydefect, finite-size charge corrections, 14 runs: 2 to 3 s each on 4 vCPUs, summing to 35 s.", "Its runs, timed or not, include those on the perfect crystal, and the semilocal search for the defect's structures."]}}